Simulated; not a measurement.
{"formula": "PdH", "space_group": "Fm-3m", "property": "the elastic constants, and the bulk, shear and Young's moduli", "method": {"name": "small strains, starting from the crystal as relaxed in RPBE", "program": "our DFT code", "run_in": "RPBE", "as_run": ["Our DFT code strained the relaxed crystal, in RPBE."], "in_general": "The cell is strained slightly along each independent direction, its atoms are relaxed, and the elastic constants are read from the stresses, in the ground state's own method and magnetic order. The moduli are Hill's means for a dense polycrystal at 0 K. They say how a perfect crystal gives at first, and nothing of when it yields or breaks. Our DFT code, VASP or ABINIT gives the forces and stresses, and our own scripts fit the constants to them. Outside our DFT code they also relax the atoms, and they correct VASP's stress for its cutoff."}, "notes": ["Our DFT code strained the relaxed crystal, in RPBE."], "caution": "Some of these results are doubtful; see the notes after them.", "structure": {"cell": {"a": 4.164}, "sites": [["Pd", "4a", 0, 0, 0], ["H", "4b", 0.5, 0.5, 0.5]], "relaxed_in": "RPBE", "starting_structure": "a measured one from the Crystallography Open Database"}, "values": {"bulk_modulus_in_GPa": 159, "shear_modulus_in_GPa": 34, "Young's_modulus_in_GPa": 94}, "notes_on_the_results": {"notes": ["Elastic constants in GPa (atoms relaxed under strains of about 2%): C₁₁ = 179, C₁₂ = 150, C₄₄ = 58.4.", "A polycrystal, by Hill's mean: bulk modulus 159 GPa, shear modulus 33.7 GPa, Young's modulus 94.3 GPa, Poisson's ratio 0.40. The crystal is so anisotropic that the mean is only a rough guide, since Reuss's and Voigt's bounds put the shear modulus between 26.5 and 40.8 GPa."]}, "run_times": {"this_calculation": ["Our DFT code, RPBE relaxation in a fixed cell for the elastic constants, 2 runs (2 atoms, 28×28×28 k-mesh, 1 step): 3 s each on 16 vCPUs (AMD EPYC)."]}}